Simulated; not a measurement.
{"formula": "TlSe", "space_group": "I4/mcm", "property": "an insulator's quasiparticle gap, as photoemission measures it", "method": {"name": "G₀W₀, starting from the crystal as relaxed in r²SCAN+rVV10", "program": "dft", "settings": {"start": "HSE06"}, "as_run": ["G₀W₀ from HSE06, by the DFT code, on the structure that r²SCAN+rVV10 relaxed in the DFT code, with the screening's full dependence on frequency and without spin–orbit coupling or phonons."], "by_quantity": ["band gap, least direct gap: G₀W₀ from HSE06"], "in_general": "One step of many-body perturbation theory corrects a starting functional's band edges for screened exchange and correlation. Excitons, phonons and spin–orbit coupling, which usually lower absorption edges, are left out. Started from r²SCAN it averaged 0.1 eV above 24 simple solids' measured gaps, and started from HSE06 0.3, scattering by 0.2. From r²SCAN, shallow filled d levels left gaps too narrow, by 1.4 eV in CuCl and 0.5 in ZnO, probably partly because our basis is incomplete. The DFT code calculates the quasiparticle levels. Our own scripts extrapolate them in plane waves and k-points, interpolate the corrections onto the crystal's denser bands, and for heavy atoms may estimate spin–orbit coupling from its effect in r²SCAN."}, "notes": ["G₀W₀ from HSE06, by the DFT code, on the structure that r²SCAN+rVV10 relaxed in the DFT code, with the screening's full dependence on frequency and without spin–orbit coupling or phonons."], "caution": "Some of these results are doubtful; see the notes after them.", "structure": {"cell": {"a": 8.023, "c": 7.027}, "sites": [["Tl", "4a", 0, 0, 0.25], ["Tl", "4b", 0, 0.5, 0.25], ["Se", "8h", 0.1802, 0.6802, 0]], "relaxed_in": "r²SCAN+rVV10", "starting_structure": "a measured one from the Crystallography Open Database"}, "values": {"band_gap_by_G₀W₀_from_HSE06_in_eV": 0.84, "least_direct_gap_by_G₀W₀_from_HSE06_in_eV": 1.44, "excess_of_the_least_direct_gap_over_the_band_gap_by_G₀W₀_from_HSE06_in_eV": 0.6}, "notes_on_the_results": {"notes": ["Band gap by G₀W₀: 0.84 eV, indirect, from the zone-boundary point k = (1, 0, 0) to a point near k = (0.5, 0.5, 0.26). The least direct gap is 1.44 eV, at a point near k = (0.01, 0, 0.87). Here k is in the reciprocal axes of the conventional cell.", "In HSE06, G₀W₀'s two edge states lie 0.46 eV apart. With bare exact exchange in place of HSE06's exchange and correlation they would lie 4.6 eV apart, so screening takes back 3.8 eV. The quasiparticles' weights Z are 0.78 at the top and 0.80 at the bottom.", "Convergence: 64 k-points, with the screening and the empty bands cut off at 100 eV, give an unconverged 0.75 eV. Extrapolating the mesh, from 32 and 64 points, changes that by −0.02 eV. Extrapolating the basis, by runs with harder PAW files and cutoffs of up to 260 eV on a coarser mesh, and by a remainder that is fitted to higher cutoffs in small cells, changes it by +0.11 eV. An edge lies between the mesh's points, where the correction is interpolated. The numerical error is about ±0.08 eV, mostly from interpolating between the mesh's k-points.", "Spin–orbit coupling narrows r²SCAN's gap by 0.03 eV."], "on_the_method": {"caveats": ["An edge lies between the mesh's points, where the correction is interpolated. The numerical error is about ±0.08 eV, mostly from interpolating between the mesh's k-points."], "uncertainty_of_the_calculation": {"band gap": "0.08 eV"}}}, "run_times": {"this_calculation": ["G₀W₀@HSE06 quasiparticle energies with their ground state, 5 runs (8 atoms): from 4.0 min (4 k-points, 1,162 bands, 165 eV screening cutoff) to 52 min (4 k-points, 2,227 bands, 260 eV screening cutoff) on 16 vCPUs, summing to 84 min.", "G₀W₀@HSE06 quasiparticle energies with their ground state (8 atoms, 4 k-points, 571 bands, 100 eV screening cutoff): 2.7 min on 4 vCPUs (AMD EPYC).", "r²SCAN single point, 2 runs (8 atoms): 3 s (45 k-points) and 8 s (192 k-points) on 4 vCPUs (AMD EPYC).", "r²SCAN single point with band energies, 6 runs (8 atoms, 5×5×5 k-mesh): from 5 s (bands at 2 k-points) to 12 s (bands at 60 k-points) on 4 vCPUs (AMD EPYC), summing to 43 s.", "r²SCAN+SOC single point with band energies (8 atoms, 4×4×4 k-mesh, with a search for the band edges over many further k-points): 2.0 min on 16 vCPUs (AMD EPYC).", "Together these used 23 vCPU-hours."]}}